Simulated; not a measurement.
{"formula": "Mo2Ga", "space_group": "I4/mmm", "property": "Bader charges", "method": {"name": "r²SCAN, with Bader's analysis of the density", "program": "our DFT code", "known_error": "In our tests on over 100 crystals, our DFT code's and VASP's mean charges of an element differed by 0.01 e in the median, and by about 0.3 e at most, in perchlorates, where our DFT code's match a calculation with all the electrons."}, "notes": ["A Bader charge is not an oxidation state: in a salt it's usually smaller, and in an alloy it also counts how the atoms share the space.", "Our own script averages the atoms' charges, and gives any maximum of the density on a bond between two like atoms of a non-metal or metalloid to those atoms.", "Electrons between the atoms, as in an electride, count as an atom's unless the density has a maximum there."], "values": {"mean_charges_e": {"Mo": 0.08, "Ga": -0.17}, "mean_basin_volumes_Å3": {"Mo": 15.8, "Ga": 14.2}}, "structure": {"cell": {"a": 3.248, "c": 8.687}, "sites": [["Mo", "4e", 0, 0, 0.3267], ["Ga", "2a", 0, 0, 0]], "relaxed_in": "r²SCAN", "starting_structure": "a calculated one from the Alexandria database"}, "ground_state": {"method": "r²SCAN", "program": "our DFT code", "energy_above_hull_meV_per_atom": 102, "magnetic_order": "none"}, "run_times": {"this_property": ["Our DFT code, r²SCAN single point with Bader charges (3 atoms, 4,608 k-points): 18 s on 4 vCPUs (Intel Xeon)."]}}